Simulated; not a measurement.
{"formula": "SrAuScTe3", "space_group": "P2_1/m", "property": "Mössbauer parameters", "of": {"nucleus": "197Au"}, "method": {"name": "r²SCAN+rVV10", "program": "dft", "known_error": "Those of linear gold(I) were 11 to 38% too small, and those of square-planar gold(III) up to 1.9 mm/s off, most of all where the measured one is near zero."}, "notes": ["Spin–orbit coupling is left out, which can move the gradients at and beside Au and Te. In our tests it moved some heavy elements' by next to nothing, and Bi's in Bi₂Se₃ by over half.", "The remaining notes are on the crystal's structure and ground state.", "Without spin–orbit coupling, a narrow gap in r²SCAN+rVV10 of a compound of Sb, Te, Hg or Tl can be too wide as well as too narrow.", "With spin–orbit coupling a gap in r²SCAN+rVV10 is usually too narrow, so it needn't be nearer the real one than the gap without."], "structure": {"cell": {"a": 8.304, "b": 4.259, "c": 10.095, "beta": 104.6}, "sites": [["Sr", "2e", 0.2146, 0.25, 0.2783], ["Au", "2e", 0.0831, 0.25, 0.591], ["Sc", "2e", 0.6816, 0.25, 0.1667], ["Te", "2e", 0.0863, 0.25, 0.8639], ["Te", "2e", 0.5697, 0.25, 0.8614], ["Te", "2e", 0.7131, 0.25, 0.4595]], "relaxed_in": "r²SCAN+rVV10", "starting_structure": "a calculated one from the Alexandria database"}, "values": {"sites": {"Au": {"isomer_shift_mm_per_s": null, "quadrupole_splitting_mm_per_s": 0.89, "Vzz_1e21_V_per_m2": 7.71, "asymmetry": 0.73, "Vzz_axis": "towards a neighbouring Te"}}}, "ground_state": {"method": "r²SCAN+rVV10", "program": "dft", "energy_above_hull_meV_per_atom": 26, "magnetic_order": "none"}, "notes_on_the_results": {"notes": ["The parameters are for atoms at rest. Velocities are for the γ ray of 77.3 keV. The splitting has the sign of eQVzz, for the ground level's tabulated quadrupole moment Q of +547 mb (Stone, IAEA, INDC(NDS)-0833, 2021).", "At Au the isomer shift comes out as −0.89 mm/s.", "By Löwdin's projections in the DFT code, Au's d orbitals hold 9.76 electrons, and dxy + dx²−y² − (dxz + dyz)/2 − dz² is −0.01, with z along the axis of Vzz. These counts move charge from anions to cations, so they compare only between sites with like neighbours, and to about 0.03 electron. A positive imbalance makes Vzz more positive, but uneven p orbitals, which aren't counted, often outweigh it.", "The isomer shift is against a source in Pt, from the density at the nucleus by a straight line that is fitted to the measured shifts of 12 sites. It misses those by nearly a fifth of their range, so the shift isn't given as a value."]}, "run_times": {"this_property": ["r²SCAN+rVV10 single point with electric field gradients (12 atoms, 120 k-points): 43 s on 4 vCPUs (Intel Xeon).", "r²SCAN+rVV10 single point (12 atoms, 120 k-points): 15 s on 16 vCPUs (AMD EPYC).", "Together these used 6.9 vCPU-minutes."]}}